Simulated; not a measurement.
{"material": "amorphous Hf₀.₉Si₀.₁O₁.₄₅N₀.₃₆ on Si", "family": "amorphous insulators on silicon, germanium and other cubic channels", "design": {"channel": "Si", "host": "Hf", "guest": "Si", "share": 0.1, "nitrogen": 0.2}, "what": "one cell of amorphous Hf₀.₉Si₀.₁O₁.₄₅N₀.₃₆", "formula": "Hf34N14O55Si4", "method": "Quenched from the melt with the learned potential PET-MAD, which also gave the vibrations, and relaxed with its cell in r²SCAN (our DFT code). The gap with vibrations is from one snapshot, so its difference from the gap at rest is noisy. A gap is at Γ. It passes over one filled level for every 20 anions, and up to as many empty ones that are spread over fewer than ten atoms. The optical permittivity is from r²SCAN in VASP.", "check_against_measurements": {"summary": "This method failed its check, against internal photoemission from one group on 12 channels and photoemission from seven groups on silicon. Between channels, a change in the insulator's conduction edge over the channel's valence edge was 0.68 eV off (root mean square), where 0.5 was allowed and predicting no change gives 0.70. A change of insulator was 0.69 eV off for electrons, against 0.64, and 0.87 for holes, against 0.92. Without silica, both were about twice as far off as predicting no change. Against internal photoemission, the conduction edges of insulators other than silica lay 0.5 eV too low on silicon, on average, and 0.5 eV too high on germanium. Barriers for holes were 0.7 eV too high on average, and Al₂O₃'s and HfO₂'s on silicon 0.9 to 2.3 eV too high. Nine of the alloy channels weren't compared, SiGe among them. The channel's gap, which the barrier for electrons subtracts, is unchecked, as are the density, the permittivity and the bonds.", "properties": {}}, "caveats": ["By our own rule, a cell is partly crystallised if its cations' strongest Bragg peak is over half a perfect crystal's. Glassy ones have 0.15 to 0.4 of it, and some lie between.", "The hybrid's gaps of these glasses can miss those of real films by about 2 eV either way. Silica's is 9.9 eV against a measured 8.9 (Afanas'ev and Stesmans, 2000)."], "quench_ps": 13.8, "partly_crystallised": false, "density_g_cm3": 8.605, "optical_permittivity_zz": 4.445, "gap_ev": {"r2scan": 3.365, "hse06": 4.232, "dielectric_dependent_pbe0": 4.779, "dielectric_dependent_pbe0_with_vibrations": 4.856}, "cations": {"Hf": {"anions_around": 6.147, "median_bond_angstrom": 2.117}, "Si": {"anions_around": 4.0, "median_bond_angstrom": 1.649}}, "largest_force_left_ev_angstrom": 0.049, "structure_from_learned_potential": {"lattice_angstrom": [[11.175, 0.0, 0.0], [0.0, 11.175, 0.0], [0.0, 0.0, 11.175]], "sites_fractional": [["O", 0.8869, 0.2386, 0.0942], ["O", 0.7692, 0.2857, 0.4117], ["O", 0.3341, 0.7275, 0.9996], ["O", 0.0343, 0.1319, 0.6211], ["N", 0.562, 0.0957, 0.8041], ["O", 0.766, 0.2956, 0.6455], ["Si", 0.2497, 0.1363, 0.9201], ["Si", 0.2634, 0.8878, 0.541], ["Hf", 0.3168, 0.8817, 0.0913], ["O", 0.4181, 0.0241, 0.1115], ["Hf", 0.4516, 0.0433, 0.431], ["O", 0.8455, 0.8228, 0.9166], ["N", 0.256, 0.0117, 0.4446], ["Hf", 0.0746, 0.1969, 0.1719], ["Hf", 0.2124, 0.1343, 0.5853], ["O", 0.1431, 0.9114, 0.1291], ["Hf", 0.5195, 0.959, 0.6849], ["O", 0.3982, 0.1115, 0.6209], ["O", 0.8505, 0.8248, 0.1513], ["O", 0.0571, 0.6925, 0.0487], ["Hf", 0.4367, 0.6872, 0.8479], ["Hf", 0.3352, 0.6613, 0.3524], ["Hf", 0.7658, 0.928, 0.5322], ["O", 0.0012, 0.4237, 0.7634], ["N", 0.4846, 0.2038, 0.3428], ["N", 0.6804, 0.3982, 0.2004], ["Hf", 0.8794, 0.1987, 0.542], ["O", 0.3026, 0.8203, 0.2577], ["O", 0.8921, 0.5529, 0.1756], ["N", 0.8508, 0.0573, 0.4404], ["Hf", 0.6386, 0.4944, 0.8398], ["O", 0.755, 0.351, 0.9041], ["O", 0.1343, 0.2066, 0.9851], ["O", 0.7512, 0.5836, 0.4018], ["Hf", 0.5619, 0.0516, 0.9939], ["N", 0.4577, 0.603, 0.6863], ["Hf", 0.9864, 0.8497, 0.0246], ["N", 0.5994, 0.8786, 0.0468], ["O", 0.7393, 0.559, 0.9792], ["Hf", 0.2979, 0.5215, 0.6525], ["N", 0.9655, 0.3762, 0.5197], ["O", 0.2534, 0.6838, 0.7655], ["O", 0.9474, 0.0305, 0.0812], ["Hf", 0.6604, 0.2274, 0.273], ["Hf", 0.7221, 0.2046, 0.7968], ["Hf", 0.8582, 0.6945, 0.2891], ["Hf", 0.4281, 0.2346, 0.7694], ["O", 0.4981, 0.9204, 0.3213], ["O", 0.4075, 0.8777, 0.5613], ["O", 0.415, 0.8676, 0.8074], ["Hf", 0.6076, 0.5428, 0.2859], ["O", 0.6837, 0.6878, 0.195], ["Hf", 0.2245, 0.8535, 0.8086], ["Hf", 0.0307, 0.7193, 0.5051], ["O", 0.6392, 0.8245, 0.6409], ["O", 0.0554, 0.8969, 0.86], ["O", 0.12, 0.5456, 0.5907], ["O", 0.9305, 0.8572, 0.6085], ["N", 0.3805, 0.2048, 0.953], ["O", 0.7174, 0.0453, 0.2317], ["O", 0.5722, 0.3321, 0.7879], ["O", 0.7381, 0.1006, 0.9623], ["Hf", 0.5863, 0.6609, 0.5822], ["Hf", 0.116, 0.3724, 0.8903], ["O", 0.6026, 0.0267, 0.532], ["O", 0.0192, 0.5908, 0.3732], ["O", 0.9036, 0.5884, 0.598], ["O", 0.5794, 0.1912, 0.1086], ["Si", 0.8761, 0.1265, 0.9982], ["O", 0.8102, 0.0632, 0.6799], ["Hf", 0.8118, 0.4188, 0.07], ["Hf", 0.4008, 0.2145, 0.148], ["O", 0.2536, 0.4181, 0.7862], ["O", 0.574, 0.4366, 0.4419], ["Si", 0.9935, 0.4789, 0.632], ["O", 0.506, 0.6675, 0.4241], ["N", 0.9952, 0.8244, 0.3507], ["O", 0.4567, 0.6178, 0.2119], ["O", 0.6162, 0.6929, 0.8513], ["Hf", 0.637, 0.8748, 0.2324], ["O", 0.2556, 0.9911, 0.9366], ["N", 0.2074, 0.7663, 0.4707], ["Hf", 0.3601, 0.5305, 0.0865], ["O", 0.4757, 0.5263, 0.9404], ["Hf", 0.411, 0.3546, 0.4471], ["O", 0.394, 0.388, 0.184], ["O", 0.2168, 0.2753, 0.4728], ["O", 0.9294, 0.1372, 0.8623], ["O", 0.0435, 0.0687, 0.2926], ["O", 0.3979, 0.3538, 0.6213], ["Hf", 0.7681, 0.4418, 0.5156], ["Hf", 0.715, 0.7439, 0.9982], ["Hf", 0.1524, 0.9122, 0.3153], ["Hf", 0.1182, 0.4294, 0.4129], ["O", 0.9906, 0.4278, 0.0096], ["Hf", 0.8817, 0.9761, 0.2866], ["N", 0.1811, 0.9403, 0.6599], ["O", 0.24, 0.1632, 0.1999], ["O", 0.0776, 0.3621, 0.249], ["O", 0.2046, 0.4733, 0.0136], ["O", 0.2283, 0.5826, 0.2194], ["O", 0.2296, 0.1739, 0.7767], ["Hf", 0.0716, 0.5402, 0.132], ["O", 0.6875, 0.527, 0.6599], ["Hf", 0.9773, 0.9923, 0.7243], ["N", 0.299, 0.5014, 0.4468], ["N", 0.7578, 0.8387, 0.3747]]}, "structure_after_r2scan": {"lattice_angstrom": [[11.543, 0.225, 0.05], [0.225, 10.952, -0.085], [0.05, -0.085, 11.083]], "sites_fractional": [["O", 0.8973, 0.2413, 0.0877], ["O", 0.7819, 0.302, 0.4076], ["O", 0.3292, 0.7357, 0.999], ["O", 0.0321, 0.1236, 0.6177], ["N", 0.562, 0.0982, 0.8073], ["O", 0.7702, 0.303, 0.6434], ["Si", 0.2453, 0.1388, 0.9212], ["Si", 0.2608, 0.8866, 0.5424], ["Hf", 0.3046, 0.8903, 0.0924], ["O", 0.4225, 0.0155, 0.0959], ["Hf", 0.4446, 0.0305, 0.4324], ["O", 0.8493, 0.8316, 0.9107], ["N", 0.2529, 0.0134, 0.4494], ["Hf", 0.0743, 0.1955, 0.1742], ["Hf", 0.2055, 0.1365, 0.5915], ["O", 0.1312, 0.913, 0.1303], ["Hf", 0.5088, 0.9637, 0.6922], ["O", 0.3851, 0.1112, 0.6395], ["O", 0.8525, 0.8146, 0.1491], ["O", 0.0529, 0.6884, 0.0506], ["Hf", 0.4414, 0.6865, 0.8532], ["Hf", 0.3345, 0.6629, 0.3479], ["Hf", 0.7584, 0.9314, 0.5393], ["O", 0.023, 0.4281, 0.7683], ["N", 0.4626, 0.1863, 0.3385], ["N", 0.6875, 0.4035, 0.1833], ["Hf", 0.8823, 0.1978, 0.5425], ["O", 0.2959, 0.8283, 0.2589], ["O", 0.8983, 0.5476, 0.1751], ["N", 0.8355, 0.0598, 0.4449], ["Hf", 0.6429, 0.4976, 0.8367], ["O", 0.7573, 0.3518, 0.894], ["O", 0.1342, 0.2088, 0.9948], ["O", 0.744, 0.5812, 0.4032], ["Hf", 0.5708, 0.0587, 0.9954], ["N", 0.4654, 0.5996, 0.6887], ["Hf", 0.9855, 0.849, 0.0231], ["N", 0.6182, 0.8888, 0.046], ["O", 0.7535, 0.5626, 0.967], ["Hf", 0.3095, 0.5224, 0.6476], ["N", 0.9766, 0.3765, 0.5271], ["O", 0.2642, 0.6747, 0.7655], ["O", 0.9291, 0.0236, 0.0951], ["Hf", 0.6485, 0.2542, 0.2815], ["Hf", 0.7113, 0.2066, 0.7893], ["Hf", 0.8584, 0.6927, 0.2913], ["Hf", 0.42, 0.2527, 0.7703], ["O", 0.496, 0.9066, 0.3182], ["O", 0.4018, 0.8705, 0.5618], ["O", 0.412, 0.8685, 0.8104], ["Hf", 0.6096, 0.5483, 0.278], ["O", 0.6853, 0.6911, 0.1923], ["Hf", 0.2262, 0.8464, 0.8121], ["Hf", 0.0319, 0.7265, 0.5055], ["O", 0.6339, 0.8282, 0.6444], ["O", 0.0598, 0.8735, 0.8569], ["O", 0.126, 0.5484, 0.5936], ["O", 0.9276, 0.8565, 0.6079], ["N", 0.3686, 0.2102, 0.9518], ["O", 0.7115, 0.0527, 0.2386], ["O", 0.5684, 0.337, 0.7853], ["O", 0.7422, 0.1153, 0.9582], ["Hf", 0.584, 0.6646, 0.5822], ["Hf", 0.1354, 0.3692, 0.8885], ["O", 0.5902, 0.0277, 0.5353], ["O", 0.0133, 0.5904, 0.3756], ["O", 0.9113, 0.5912, 0.6065], ["O", 0.5662, 0.1982, 0.1174], ["Si", 0.8765, 0.1225, 0.9998], ["O", 0.8138, 0.0691, 0.685], ["Hf", 0.8235, 0.4217, 0.0605], ["Hf", 0.3913, 0.1984, 0.1572], ["O", 0.281, 0.4064, 0.7809], ["O", 0.5618, 0.4007, 0.3852], ["Si", 0.0069, 0.4827, 0.6377], ["O", 0.5029, 0.6492, 0.4254], ["N", 0.9924, 0.8288, 0.3511], ["O", 0.4552, 0.6137, 0.2073], ["O", 0.6141, 0.6946, 0.8567], ["Hf", 0.6405, 0.8817, 0.2333], ["O", 0.2448, 0.9922, 0.937], ["N", 0.2022, 0.768, 0.4683], ["Hf", 0.3602, 0.5216, 0.0877], ["O", 0.4806, 0.5255, 0.9469], ["Hf", 0.402, 0.3492, 0.4279], ["O", 0.3744, 0.3778, 0.1922], ["O", 0.2161, 0.2787, 0.479], ["O", 0.948, 0.1068, 0.874], ["O", 0.0306, 0.0773, 0.302], ["O", 0.4126, 0.3562, 0.6037], ["Hf", 0.7974, 0.4526, 0.5218], ["Hf", 0.7271, 0.7499, 0.9939], ["Hf", 0.1437, 0.9194, 0.3176], ["Hf", 0.1228, 0.4327, 0.4169], ["O", 0.0041, 0.4232, 0.007], ["Hf", 0.8754, 0.9805, 0.2885], ["N", 0.1807, 0.9375, 0.6654], ["O", 0.2336, 0.1327, 0.1972], ["O", 0.089, 0.3616, 0.2502], ["O", 0.2106, 0.4795, 0.0069], ["O", 0.2298, 0.5871, 0.2167], ["O", 0.2077, 0.1859, 0.784], ["Hf", 0.076, 0.5356, 0.1314], ["O", 0.6911, 0.5338, 0.6553], ["Hf", 0.9804, 0.9859, 0.7294], ["N", 0.2937, 0.5062, 0.4436], ["N", 0.7575, 0.8394, 0.3784]]}, "run_times": ["r²SCAN and HSE06 on the channel's crystal in our DFT code (8 atoms): 26 s on 16 vCPUs (Intel Xeon).", "melt, quench and vibrations of the glass with PET-MAD, 6 runs (107 atoms): 871 to 2,624 s each on 4 vCPUs (AMD EPYC, Intel Xeon).", "r²SCAN relaxation of the glass in our DFT code, 6 runs (107 atoms): 244 to 1,054 s each on 16 vCPUs (AMD EPYC, Intel Xeon).", "levels of the glass in our DFT code, once with HSE06 and twice with dielectric-dependent PBE0, 6 runs (107 atoms): 476 to 722 s each on 16 vCPUs (AMD EPYC, Intel Xeon).", "melt and quench of the insulator on the channel with PET-MAD, 10 runs (218 atoms): 851 to 2,001 s each on 16 vCPUs (AMD EPYC, Intel Xeon).", "r²SCAN relaxation of the stack in our DFT code, 10 runs (218 atoms): 180 to 528 s each on 16 vCPUs (AMD EPYC, Intel Xeon)."]}